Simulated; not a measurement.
{"formula": "Pd2CuIn", "space_group": "P4/mmm", "property": "orbital make-up of the electronic states", "method": {"name": "r²SCAN, with Löwdin's projections of the states", "program": "our DFT code", "known_error": "In our tests on 61 crystals, our DFT code and VASP agreed within 0.05 eV on a centre and 1 point on a share nine times in ten, but another choice of orbitals often changes a share by 10 to 60% of itself, and typically moves a centre by 0.1 eV, or by 0.3 for an early metal's d and 0.7 for a metal's p."}, "notes": ["Our DFT code projects the states on free atoms' orbitals, made orthogonal by Löwdin's method, and our own script averages over energy, so counts and shares are approximate.", "A shell's centre is the mean energy of the middle 80% of its filled states, over all its element's atoms, and its marks are the means around their 10% and 90% points. Its count includes its share of the bonds, so a formally empty shell has one too.", "Energies are from the Fermi level, and states are counted down to −12 eV, or −17 for In 5s and In 5p. A shell may have gaps between its marks, so its centre is a mean and needn't be a level. Weight in a distant band can pull a mark far out, and the centre too.", "Densities of states are of both spins, and are converged to about 5%, except beside narrow peaks and in dips. Those at the Fermi level are averaged over about 0.1 eV, so beside a steep edge they take in its tail.", "The rest of the states lies in shells that aren't named, such as most elements' outer s, or in no orbital, as between the atoms. Most metals' empty p shells aren't projected on, so their neighbours' counts and shares take in part of that weight.", "These states are calculated without spin–orbit coupling, which would split In 5p."], "caution": "The crystal's structure or ground state is in some doubt; see the notes after the results.", "values": {"filled_shells": {"Pd 4d": {"electrons_per_atom": 9.4, "centre_eV": -3.12, "lower_mark_eV": -4.8, "upper_mark_eV": -1.5}, "Cu 3d": {"electrons_per_atom": 9.8, "centre_eV": -2.55, "lower_mark_eV": -3.9, "upper_mark_eV": -1.5}, "In 5s": {"electrons_per_atom": 1.2, "centre_eV": -6.26, "lower_mark_eV": -8.5, "upper_mark_eV": -1.0}, "In 5p": {"electrons_per_atom": 2.1, "centre_eV": -4.03, "lower_mark_eV": -6.5, "upper_mark_eV": -1.1}}, "states_at_the_fermi_level_per_eV_per_atom": 0.23, "mean_states_per_eV_per_atom_in_ranges_from_the_fermi_level": {"−1.5 to 0 eV": 0.59, "−0.3 to 0 eV": 0.18, "0 to 0.3 eV": 0.24, "0 to 1.5 eV": 0.31}, "shares_at_the_fermi_level_percent": {"In 5p": 29, "Pd 4d": 25, "In 5s": 10, "Cu 3d": 8, "the rest": 28}, "states_at_the_fermi_level_per_eV_per_atom_of_its_element": {"Pd 4d": 0.12, "Cu 3d": 0.076, "In 5s": 0.089, "In 5p": 0.27}}, "structure": {"cell": {"a": 4.063, "c": 3.693}, "sites": [["Pd", "2e", 0, 0.5, 0.5], ["Cu", "1a", 0, 0, 0], ["In", "1c", 0.5, 0.5, 0]], "relaxed_in": "r²SCAN", "starting_structure": "a calculated one from the Open Quantum Materials Database"}, "ground_state": {"method": "r²SCAN", "program": "our DFT code", "energy_above_hull_meV_per_atom": 16, "magnetic_order": "none"}, "notes_on_the_results": {"notes": ["Within 1.5 eV of the Fermi level the density of states, per eV and atom and averaged over about 0.1 eV, is highest (1.48) at −1.25 eV. Within 1.5 eV of the Fermi level it is lowest (0.18) at −0.20 eV.", "The remaining notes are on the crystal's structure and ground state.", "The crystal lies 16 meV per atom above another structure of this formula, one from OQMD in space group I4/mmm."]}, "run_times": {"this_property": ["Our DFT code, r²SCAN single point with density of states (4 atoms, 810 k-points, 4,608-point k-mesh for the density of states): 24 s on 4 vCPUs (AMD EPYC)."]}}